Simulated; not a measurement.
{"formula": "Ce4O4Se3", "space_group": "Amm2", "property": "plasma frequency and Fermi velocity", "method": {"name": "r²SCAN", "program": "The DFT code and BoltzTraP2 26.3.1", "known_error": "In our tests on 28 metals, its plasma frequencies missed the measured ones by 13% in the median and were mostly too high, most of all in the magnets Fe and FeSn, at 1.7 and 2.6 times the measured."}, "notes": ["BoltzTraP2 interpolated the bands from 729 irreducible k-points. The sums over the Fermi surface are at 300 K, without spin–orbit coupling. The plasma frequency is Drude's, unscreened. All electrons are taken to have one mean free path λ, which isn't calculated. Correlations that make electrons heavier are left out.", "These are the figures of the magnetic order that is given, and can change much with that order.", "Where Ce's 4f states lie at the Fermi level, their correlation can make the real velocity and plasma frequency far lower.", "The remaining notes are on the crystal's structure and ground state.", "A real form can lie above another if it is made at high pressure or temperature. DFT can also misrank two forms, as r²SCAN puts rutile above anatase, and hcp Co above bcc.", "r²SCAN leaves the 4f electron of trivalent Ce at the Fermi level, which can make an insulator a metal. A partly filled 4f shell has several states in r²SCAN, and a calculation can end in one that is up to 0.1 eV per atom above the lowest.", "Without a U, r²SCAN can turn an insulating oxide or halide with moments into a metal.", "r²SCAN can give a metal moments that are too large, or that the real one lacks, and can choose the wrong order."], "caution": "Some of these results are doubtful; see the notes after them.", "structure": {"cell": {"a": 8.523, "b": 4.04, "c": 12.983}, "sites": [["Ce", "2a", 0, 0, 0], ["Ce", "2b", 0.5, 0, 0.0171], ["Ce", "4c", 0.2382, 0, 0.6852], ["O", "2a", 0, 0, 0.5885], ["O", "2b", 0.5, 0, 0.6167], ["O", "4c", 0.2449, 0, 0.0881], ["Se", "2a", 0, 0, 0.3123], ["Se", "4c", 0.3506, 0, 0.3574]], "relaxed_in": "r²SCAN", "starting_structure": "a measured one from the Crystallography Open Database"}, "values": {"plasma_frequency_eV": 1.13, "rms_fermi_velocity_1e5_m_per_s": 1.74, "resistivity_times_mean_free_path_1e-16_ohm_m2": 132, "lowest_plasma_frequency_eV": 0.15, "highest_plasma_frequency_eV": 1.93, "resistivity_times_mean_free_path_along_best_axis_1e-16_ohm_m2": 49.6, "resistivity_times_mean_free_path_along_worst_axis_1e-16_ohm_m2": null, "spin_polarisation_of_current_percent": 37}, "measured": ["The measured optical gap is about 1.7 eV, an absorption edge assigned to f–d transitions of Ce, at an unstated temperature, by diffuse reflectance, taken here to be of the form with space group Amm2 (Strobel et al., Inorganic Chemistry, 2008).", "A measured optical gap includes the effect of vibrations, which usually narrow it, by as much as 1 eV in the widest gaps. The exciton's binding lowers it too, and only some calculations include that. It can lie above a calculated one where the gap is indirect or forbidden, or where it is read from a Tauc plot, which depends on the kind of transition that is assumed."], "ground_state": {"method": "r²SCAN", "program": "dft", "energy_above_hull_meV_per_atom": 58, "magnetic_order": "ferromagnetic", "kind_of_order_is_decided_in_this_method": false}, "notes_on_the_results": {"notes": ["A gap has been measured in this crystal, though the bands that are used here have none. So it may really be no metal, and the results hold only for the calculated state.", "The plasma frequency is 1.93 eV along a, 0.31 along b and 0.15 along c, with a root mean square of 1.13.", "The resistivity times λ is 49.6 × 10⁻¹⁶ Ω m² along a, 464 along b and 2700 along c, with a harmonic mean of 132. A product of over 999 isn't given as a value, since it is only rough, and the k-mesh's noise can make it far too low.", "The mean plasma frequency is 0.93 eV for the majority spin and 0.64 eV for the minority spin, which add in squares. In these sums the two spins have 0.30 and 0.03 states per eV and atom, with root-mean-square velocities of 1.51 and 3.35 × 10⁵ m/s. With one relaxation time, the current's spin polarisation is 37%, in favour of the majority spin.", "A plasma frequency under 0.2 eV may be mostly the k-mesh's noise.", "Its free electrons move almost only along one direction. Such a metal often opens a gap by a Peierls distortion, which needs a larger cell or less symmetry than the relaxation allows.", "The remaining notes are on the crystal's structure and ground state.", "The crystal lies 58 meV per atom above another structure of this formula, one built by analogy in space group Pbam.", "The magnetic order is undecided, since an order that lay near or below parallel spins in rougher runs has no final run on this structure."]}, "run_times": {"this_property": ["r²SCAN single point with band energies, 11 runs (11 atoms, 384 k-points, spin-polarised): from 14 min (bands at 320 k-points) to 24 min (bands at 729 k-points) on 16 vCPUs (AMD EPYC), summing to 3.2 h.", "r²SCAN single point with band energies, with its SCF unconverged, 3 runs (11 atoms, 384 k-points, spin-polarised): from 6.6 min (bands at 286 k-points) to 8.2 min (bands at 729 k-points) on 16 vCPUs (AMD EPYC), summing to 22 min.", "BoltzTraP2, band interpolation and Boltzmann transport, 3 runs (11 atoms, 7 bands): from 6 s (120 irreducible k-points) to 9 s (729 irreducible k-points) on 4 vCPUs (AMD EPYC), summing to 21 s.", "Together these used 57 vCPU-hours."]}}